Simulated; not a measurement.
{"formula": "SrAgTe2S4", "space_group": "I-42m", "property": "plasma frequency and Fermi velocity", "method": {"name": "r²SCAN", "program": "The DFT code and BoltzTraP2 26.3.1", "known_error": "In our tests on 28 metals, its plasma frequencies missed the measured ones by 13% in the median and were mostly too high, most of all in the magnets Fe and FeSn, at 1.7 and 2.6 times the measured."}, "notes": ["BoltzTraP2 interpolated the bands from 630 irreducible k-points. The sums over the Fermi surface are at 300 K, without spin–orbit coupling. The plasma frequency is Drude's, unscreened. All electrons are taken to have one mean free path λ, which isn't calculated. Correlations that make electrons heavier are left out."], "structure": {"cell": {"a": 7.238, "c": 7.428}, "sites": [["Ag", "2a", 0, 0, 0], ["Sr", "2b", 0, 0, 0.5], ["Te", "4d", 0, 0.5, 0.25], ["S", "8i", 0.2088, 0.2088, 0.1914]], "relaxed_in": "r²SCAN", "starting_structure": "a calculated one from the Alexandria database"}, "values": {"plasma_frequency_eV": 2.83, "rms_fermi_velocity_1e5_m_per_s": 5.72, "resistivity_times_mean_free_path_1e-16_ohm_m2": 36.3, "lowest_plasma_frequency_eV": 2.59, "highest_plasma_frequency_eV": 3.26, "resistivity_times_mean_free_path_along_best_axis_1e-16_ohm_m2": 26.6, "resistivity_times_mean_free_path_along_worst_axis_1e-16_ohm_m2": 44.3}, "ground_state": {"method": "r²SCAN", "program": "dft", "energy_above_hull_meV_per_atom": 107, "magnetic_order": "none"}, "notes_on_the_results": {"notes": ["The plasma frequency is 2.59 eV in the ab plane and 3.26 along c, with a root mean square of 2.83. On their own k-mesh, these sums have 0.23 states per eV and atom at the Fermi level.", "The resistivity times λ is 44.3 × 10⁻¹⁶ Ω m² in the ab plane and 26.6 along c, with a harmonic mean of 36.3."]}, "run_times": {"this_property": ["r²SCAN single point with band energies (8 atoms, 256 k-points, bands at 59 k-points): 33 s on 4 vCPUs (Intel Xeon).", "r²SCAN single point with band energies, 6 runs (8 atoms, 256 k-points): from 23 s (bands at 126 k-points) to 53 s (bands at 320 k-points) on 16 vCPUs (Intel Xeon), summing to 3.8 min.", "BoltzTraP2, band interpolation and Boltzmann transport, 4 runs (8 atoms, 4 bands): from 5 s (59 irreducible k-points) to 9 s (630 irreducible k-points) on 4 vCPUs (AMD EPYC), summing to 26 s.", "Together these used 64 vCPU-minutes."]}}